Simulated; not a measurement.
{"formula": "Cu4HfTe4", "space_group": "I-42m", "property": "dielectric response", "method": {"name": "r²SCAN perturbation theory for the field, and r²SCAN+rVV10 finite displacements for the vibrations, at 0 K", "program": "dft", "known_error": "In our tests against measurements, in r²SCAN, electronic permittivities over 5, in transition metals' compounds, were typically 16% too high (12 crystals), and static ones under 20 in those compounds were 13% off (10, mostly measured at room temperature)."}, "notes": ["In our tests on crystals that have gaps under 1.5 eV and no Pb or Bi, the electronic permittivity was up to 40% off.", "Our six compounds of Cu had electronic permittivities 15 to 38% too high.", "The indices and the reflectance, at normal incidence, hold well below the gap and above the vibrations, and the polarisability is by Clausius and Mossotti's relation. A single permittivity is a mean over directions, and the single index and the reflectance follow from the mean electronic permittivity. The principal indices are listed lowest first, and the birefringence is their spread.", "Tensors have x along a and y in the plane of a and b, and a Born tensor is that of the atom at its site's listed position, with a row for each direction of the field. An element's sites are numbered in the structure's order.", "The listed frequencies are harmonic, at Γ and transverse, with each degenerate set given once. Stability away from Γ wasn't calculated.", "The static permittivity is for a cell that keeps its shape, so it leaves out any part from a piezoelectric strain.", "The values leave out spin–orbit coupling.", "The remaining notes are on the crystal's structure and ground state.", "r²SCAN+rVV10 puts Cu's and Ag's filled d levels too high, so such a compound's gap is typically 0.6 to 1.1 eV too narrow, and can close."], "structure": {"cell": {"a": 5.973, "c": 12.214}, "sites": [["Cu", "4c", 0, 0.5, 0], ["Cu", "4e", 0, 0, 0.2327], ["Hf", "2a", 0, 0, 0], ["Te", "8i", 0.2357, 0.2357, 0.3721]], "relaxed_in": "r²SCAN+rVV10", "starting_structure": "a calculated one from the Alexandria database"}, "values": {"static_permittivity": 10.4, "electronic_permittivity": 9.8, "ionic_permittivity": 0.62, "refractive_index": 3.13, "principal_refractive_indices": [3.119, 3.119, 3.151], "birefringence": 0.032, "reflectance_below_the_gap": 0.266, "electronic_polarisability_Å3_per_formula_unit": 38.8, "static_permittivity_tensor": [[10.4, 0, 0], [0, 10.4, 0], [0, 0, 10.5]], "electronic_permittivity_tensor": [[9.73, 0, 0], [0, 9.73, 0], [0, 0, 9.93]], "born_charges_e": [{"site": "Cu1", "mean": 0.45, "tensor": [[0.53, 0, 0], [0, 0.35, 0], [0, 0, 0.47]]}, {"site": "Cu2", "mean": 0.72, "tensor": [[0.77, 0.15, 0], [0.15, 0.77, 0], [0, 0, 0.61]]}, {"site": "Hf", "mean": 1.87, "tensor": [[1.82, 0, 0], [0, 1.82, 0], [0, 0, 1.97]]}, {"site": "Te", "mean": -1.05, "tensor": [[-1.06, -0.54, -0.55], [-0.54, -1.06, -0.55], [-0.45, -0.45, -1.04]]}], "infrared_active_frequencies_cm-1": [61, 81, 103, 105, 125, 138, 150, 159, 170, 217, 218], "permittivity_that_each_adds": [0.0, 0.02, 0.01, 0.03, 0.06, 0.0, 0.08, 0.07, 0.0, 0.25, 0.09], "other_optical_frequencies_cm-1": [74, 101, 114, 145, 152, 202], "highest_polar_longitudinal_frequency_cm-1": 221}, "ground_state": {"method": "r²SCAN+rVV10", "program": "dft", "energy_above_hull_meV_per_atom": 54, "magnetic_order": "none"}, "notes_on_the_results": {"notes": ["Of the 0.62 that the ions add to the mean permittivity, 0.25 comes from the vibration at 217 cm⁻¹ (kinetic energy 57% Te, 30% Hf and 13% Cu), 0.09 from that at 218 cm⁻¹ (58% Te and 36% Hf) and 0.08 from that at 150 cm⁻¹ (68% Cu and 31% Te). The polar vibrations' mean frequency, weighted by what each adds and taken over inverse squares, is 167 cm⁻¹. That leaves out those under 103 cm⁻¹, which together add only 0.02.", "The lowest optical vibration's kinetic energy is 64% Te and 35% Cu, and the highest one's 58% Te and 36% Hf."]}, "run_times": {"this_property": ["r²SCAN+rVV10 finite-difference Γ-point phonons with their ground state (9 atoms, 75 k-points): 51 s on 16 vCPUs (AMD EPYC).", "r²SCAN DFPT permittivity and Born charges with their ground state (9 atoms, 75 k-points, further k-points of its own for the field's response): 25 s on 16 vCPUs (AMD EPYC).", "Together these used 20 vCPU-minutes."]}}